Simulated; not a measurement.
{"formula": "RuSi", "space_group": "C2/m", "property": "plasma frequency and Fermi velocity", "method": {"name": "r²SCAN", "program": "The DFT code and BoltzTraP2 26.3.1", "known_error": "In our tests on 28 metals, its plasma frequencies missed the measured ones by 13% in the median and were mostly too high, most of all in the magnets Fe and FeSn, at 1.7 and 2.6 times the measured."}, "notes": ["BoltzTraP2 interpolated the bands from 1132 irreducible k-points. The sums over the Fermi surface are at 300 K, without spin–orbit coupling. The plasma frequency is Drude's, unscreened. All electrons are taken to have one mean free path λ, which isn't calculated. Correlations that make electrons heavier are left out."], "values": {"plasma_frequency_eV": 4.65, "rms_fermi_velocity_1e5_m_per_s": 4.92, "resistivity_times_mean_free_path_1e-16_ohm_m2": 12.1, "lowest_plasma_frequency_eV": 4.13, "highest_plasma_frequency_eV": 5.34, "resistivity_times_mean_free_path_along_best_axis_1e-16_ohm_m2": 9.87, "resistivity_times_mean_free_path_along_worst_axis_1e-16_ohm_m2": 13.8}, "structure": {"cell": {"a": 8.761, "b": 2.862, "c": 4.217, "beta": 106.31}, "sites": [["Ru", "4i", 0.1184, 0, 0.2984], ["Si", "4i", 0.3755, 0, 0.1868]], "relaxed_in": "r²SCAN", "starting_structure": "a calculated one from the Alexandria database"}, "ground_state": {"method": "r²SCAN", "program": "dft", "energy_above_hull_meV_per_atom": 98, "magnetic_order": "none"}, "notes_on_the_results": {"notes": ["The plasma frequency is 5.34 eV at 2° from c, 4.38 along b and 4.13 at 2° from the normal to the bc plane, with a root mean square of 4.65. On their own k-mesh, these sums have 0.43 states per eV and atom at the Fermi level.", "The resistivity times λ is 9.87 × 10⁻¹⁶ Ω m² at 9° from the normal to the ab plane, 13.4 at 9° from a and 13.8 along b, with a harmonic mean of 12.1.", "The remaining notes are on the crystal's structure and ground state.", "The crystal lies 98 meV per atom above another structure of this formula, one from the Materials Project in space group P2_13."]}, "run_times": {"this_property": ["r²SCAN single point with band energies, 2 runs (4 atoms, 960 k-points): 14 s (bands at 429 k-points) and 14 s (bands at 320 k-points) on 4 vCPUs (AMD EPYC).", "r²SCAN single point with band energies (4 atoms, 960 k-points, bands at 1,132 k-points): 8 s on 16 vCPUs (AMD EPYC).", "BoltzTraP2, band interpolation and Boltzmann transport, 2 runs (4 atoms, 3 bands): 8 s (429 irreducible k-points) and 11 s (1,132 irreducible k-points) on 4 vCPUs (AMD EPYC).", "Together these used 5.3 vCPU-minutes."]}}